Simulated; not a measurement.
{"formula": "Cu2CdSnSe4", "space_group": "I-42m", "property": "point defect", "of": {"defect": "In on Cd's site"}, "method": {"name": "HSE06 supercell at one k-point, with the atoms held where r²SCAN left them after a search in PBEsol, and corrected for its size", "program": "VASP 6.6.1, with our DFT code for the band gap and the permittivities, and pydefect 0.10.1 for the correction", "known_error": "Twenty donors' levels were 0.13 eV from measured ones on average, but the eight deeper than 0.1 eV were 0.3 off and the worst 1.2; those tests had no host whose gap r²SCAN closes."}, "notes": ["Charges from +1 to −1 were calculated, in a supercell of 48 atoms whose images lie 10.9 Å apart. There, at one mean-value k-point, away from Γ, VASP relaxed eight defect structures with PBEsol, and then, with r²SCAN, the best at each charge that the defect held. A relaxation stops, often at its first step in the second functional, once it is predicted to gain under 4 meV more in the first or 8 meV in the second, and that gain is counted. One that runs out of steps may have up to 50 meV left. The size correction (after Kumagai and Oba) uses a static permittivity of 17.0 to 19.5 by axis, from our DFT code's perturbation theory with r²SCAN. That functional gives this crystal next to no gap, so the permittivity is a rough one, from a coarse k-mesh that avoids the points of high symmetry.", "A shallow level's depth isn't the hybrid's own, since the model takes its mass and permittivity from the study in r²SCAN.", "The values leave out spin–orbit coupling.", "The remaining notes are on the crystal's structure and ground state.", "r²SCAN puts Cu's and Ag's filled d levels too high, so such a compound's gap is typically 0.6 to 1.1 eV too narrow, and can close."], "caution": "Some of these results are doubtful; see the notes after them.", "values": {"host_band_gap_eV": 0.61, "stable_charges": [1, 0], "further_charges_may_be_stable": true, "transition_levels": [{"charges": "+1/0", "above_valence_band_eV": 0.61, "below_conduction_band_eV": 0.0, "kind": "shallow donor"}]}, "structure": {"cell": {"a": 5.853, "c": 11.467}, "sites": [["Cu", "4d", 0, 0.5, 0.25], ["Cd", "2a", 0, 0, 0], ["Sn", "2b", 0, 0, 0.5], ["Se", "8i", 0.2441, 0.2441, 0.3595]], "relaxed_in": "r²SCAN", "starting_structure": "a measured one from the Crystallography Open Database"}, "ground_state": {"method": "r²SCAN", "program": "our DFT code", "energy_above_hull_meV_per_atom": 7, "magnetic_order": "none"}, "notes_on_the_results": {"notes": ["VASP then ran HSE06 on two of the defect's structures and on the perfect cell, with the atoms held. Those are the states that were stable in r²SCAN or might become so, and the hybrid hasn't tested any other charge. The valence-band top is the perfect cell's highest level, moved by r²SCAN's step from its k-point to the true top, and the gap of 0.6 eV is HSE06's by our DFT code.", "As the Fermi level rises through the gap, the defect's charge goes from +1 to 0. (+1/0) is shallow: no deeper state of its electron was found, and a hydrogen-like model with a calculated band mass of 0.078 free-electron masses binds it by under 0.01 eV. No negative state was found to be stable in the gap.", "Counting from the valence-band top, the study from r²SCAN's energies, in the same gap, has (+1/0) shallow, under 0.01 eV from the conduction-band bottom by a hydrogen-like model.", "At a charge of +1, it has 4 Se at 2.62 Å, where Cd had 4 Se at 2.66 Å.", "At a charge of −1 the extra electrons spread widely from each of the search's usual starting structures that settled in PBEsol, whose conduction band lies too low. So four distorted starting structures were relaxed again at a k-point where that band lies 0.21 eV higher. None gave a settled structure with those electrons localised in the gap. A DX centre isn't ruled out.", "With so narrow a gap in r²SCAN the bands are far from parabolic, so the band mass is rough, and so is a shallow level's depth. Only the nearest neighbours are listed, so longer bonds may be left out.", "In r²SCAN the crystal's bands meet or nearly do, so its step to the valence-band top is rough."]}, "run_times": {"this_property": ["Our DFT code, r²SCAN single point (8 atoms, 75 k-points): 9 s on 4 vCPUs (AMD EPYC).", "Our DFT code, HSE06 single point with band energies, 2 runs (8 atoms, 75 k-points): 44 s (bands at 2 k-points) and 60 s (bands at 3 k-points) on 16 vCPUs (AMD EPYC).", "Our DFT code, HSE06 single point (8 atoms, 75 k-points): 31 s on 16 vCPUs (AMD EPYC).", "Our DFT code, r²SCAN single point with band energies (8 atoms, 5×5×5 k-mesh, bands at 4 k-points): 32 s on 4 vCPUs (Intel Xeon).", "Our DFT code, r²SCAN DFPT permittivity and Born charges with their ground state (8 atoms, 75 k-points): 49 min on 4 vCPUs (Intel Xeon).", "Our DFT code, r²SCAN DFPT Γ-point phonons with their ground state (8 atoms, 75 k-points): 12 min on 16 vCPUs (AMD EPYC).", "pydefect, finite-size charge corrections, 8 runs: 2 to 3 s each on 4 vCPUs, summing to 17 s.", "Its runs, timed or not, include those on the perfect crystal, and the semilocal search for the defect's structures."]}}